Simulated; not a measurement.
{"formula": "Y5SiTe4", "space_group": "I4/m", "property": "optical response and colour of a metal", "method": {"name": "r²SCAN+rVV10", "program": "dft", "known_error": "In our tests on 21 metals, its reflectance near 633 nm missed the measured one by 4 percentage points in the median, but by 19 to 28 in copper, TiN and AuAl₂, and in an earlier test by 38 in VN."}, "notes": ["The spectrum is that of independent particles, without local fields or spin–orbit coupling. The free electrons' damping isn't calculated, but taken as 0.1 eV. The transitions between bands are smeared by 0.1 eV, and their lifetimes, which would smooth peaks and dips, are left out.", "A reflectance is a flat surface's at normal incidence, and the colour is that of its mirror reflection in daylight. They and ε are means over polarisations. The film is free-standing and has that mean ε, and the sunlight is AM1.5G. The sphere is far smaller than the wavelength, and a value for a range is a mean over photon energy.", "The lowest plasmon is taken as the first energy at which ε₁ rises through zero with an ε₂ under 2, or under 5 if that zero is sharp. The strongest peak of energy loss can lie far higher."], "values": {"unscreened_plasma_energy_of_free_electrons_eV": 3.84, "least_unscreened_plasma_energy_over_polarisations_eV": 3.52, "polarisation_of_plasmon_and_onset": "along c", "lowest_plasmon_eV": 1.49, "interband_onset_eV": null, "width_of_clear_window_above_plasmon_eV": 0.0, "reflectance_percent": {"450 nm": 29, "550 nm": 29, "633 nm": 26, "650 nm": 25}, "permittivity_at_633_nm": {"ε1": 6.4, "ε2": 5.2}, "interband_ε2": {"0.5 eV": 16, "0.75 eV": 7.1, "1 eV": 5.2, "1.25 eV": 3.5, "1.5 eV": 2.8, "2 eV": 5.5, "3 eV": 6.3, "5 eV": 8.6}, "colour_CIELAB": {"L*": 61, "a*": -2, "b*": 1, "C*": 3}, "sunlight_absorbed_by_an_opaque_piece_percent": 60, "daylight_through_a_10_nm_film_percent": 51, "width_of_hyperbolic_range_eV": 0.0, "absorption_of_a_small_sphere_in_water_um2_per_um3": {"400 to 700 nm": 13, "700 to 1350 nm": 17}, "mean_interband_ε2_from_800_to_2500_nm": 5.8}, "structure": {"cell": {"a": 9.648, "c": 6.073}, "sites": [["Y", "2a", 0, 0, 0], ["Y", "8h", 0.2269, 0.4048, 0], ["Si", "2b", 0, 0, 0.5], ["Te", "8h", 0.0921, 0.6941, 0]], "relaxed_in": "r²SCAN+rVV10", "starting_structure": "a calculated one from the Alexandria database"}, "ground_state": {"method": "r²SCAN+rVV10", "program": "dft", "energy_above_hull_meV_per_atom": 17, "magnetic_order": "none"}, "notes_on_the_results": {"notes": ["The free electrons' plasma energy is 3.84 eV (3.5 across c and 4.4 along c). The plasmon is given for light polarised along c, where the crystal conducts best. With the transitions between bands, the lowest plasmon lies at 1.49 eV, where that polarisation's ε₁ rises through zero and ε₂, with the free electrons' part, is 1.9. By axis, the lowest plasmons are: none under 8 eV (a zero at 1.40 eV is too damped) across c and 1.49 eV along c.", "Up to 8 eV, the mean ε₂ of the transitions between bands has a local peak of 9.3 at 4.4 eV. For light polarised along c, the ε₂ of the transitions between bands is already over 1 at 0.3 eV, the lowest energy that is looked at, so no onset is given. It is over 1 at the plasmon, so no clear window, in which it would stay under 1, opens there.", "At 633 nm, depending on the polarisation, it reflects 28% across c and 23% along c, a contrast of 5 points.", "Between 0.5 and 5 eV, a small sphere of it in water absorbs with its most prominent peak at 1.32 eV, where its cross-section for each volume is 39 μm² per μm³ and ε is −3.5 + 2.1i for the polarisation that absorbs most. The sphere's plasmon needs ε₁ near −3.5 and a small ε₂.", "From 5.82 eV to 6.10 eV, ε₁ is negative for one polarisation and positive for another, and that is the widest of several such stretches. But to count as hyperbolic it has to be larger in size than ε₂ in both, and no such range is 0.05 eV wide. Within that stretch it comes nearest at 5.93 eV, where ε is 0.59 + 8.5i across c and −0.64 + 9.1i along c."]}, "run_times": {"this_property": ["r²SCAN+rVV10 single point with independent-particle optics (10 atoms, 256 k-points, 128-point k-mesh for the optics, 166 bands, k·p interpolation between the k-points): 31 s on 16 vCPUs (AMD EPYC)."]}}